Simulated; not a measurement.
{"subject": "Diffusion of one Al adatom on Ir(111) under 1.5% of biaxial tension", "series": ["Adatoms on Ir(111) under 1.5% of biaxial tension, in which the adatom changes", "Al adatoms on Ir(111), under strain, in which the biaxial strain changes"], "substrate": "The cell has Ir₆₄ and one adatom, in 11.01 × 11.01 Å at 60°, and is 22.1 Å high. It was cut from the fcc crystal (a = 3.834 Å in r²SCAN+rVV10), with close-packed rows along x, and its lowest 32 atoms are held. The clean slab was relaxed in each semilocal method, also from one random shake, which found nothing lower by over 0.02 eV. No other reconstruction was tried, whatever the real face does.", "method": {"r²SCAN+rVV10": "Plane-wave PAW in the DFT code, with a cutoff of 570 eV (the middle of a smooth one), 3 × 3 k-points centred on Γ, Gaussian smearing of 0.15 eV extrapolated to zero, and a dipole correction. Sites and saddles were run without spin, unless a test of each found a lower magnetic state. Each site and saddle is converged to 0.03 eV/Å on DFT's own forces, and each saddle's DFT curvature along its path is negative or nearly zero, unless a doubt says otherwise. Forces had an SCF tolerance of 1e-6 eV an atom, which is looser than the default. Each energy had the default, and the program's search for lower electronic states.", "PBEsol": "Converged in the same way at its own lattice constant (-0.1%), with a cutoff of 420 eV. Its points began at r²SCAN+rVV10's, and it had no search of its own for other sites or paths.", "RPBE": "Converged in the same way at its own lattice constant (+1.4%), with a cutoff of 420 eV. Its points began at r²SCAN+rVV10's, and it had no search of its own for other sites or paths.", "search": "The learned potential PET-MAD-S v1.6.0, corrected to this case's 11 r²SCAN+rVV10 points, proposed the structures. From 6 unlike places it found 2 sites and traced 2 paths between sites, and 4 exchanges with one surface atom, of which DFT followed the lowest if it came within about 0.6 eV of the hops. Every energy here is DFT's, but which sites a saddle joins, and the stability of each point in other directions, rest on that corrected potential. An exchange that DFT didn't follow can still end far below the adatom's lowest site.", "left_out": "The energies have no zero-point or thermal part, and no spin–orbit coupling. The cell is neutral, and the surface has no defects but those named."}, "known_errors": ["No measurement on a strained, capped, alloyed or partly covered metal was compared. Against 87 measured barriers on flat faces, mostly of metals, r²SCAN+rVV10's median error is 26% (0.08 eV), more often too high than too low, which misses our mark of 20%. Between cases that share an adatom or a substrate and differ by over 0.1 eV, it has the right order in 169 of 186 pairs, with a mean error of 47% of the mean difference. The measurements have errors too, and those of different laboratories sometimes differ severalfold. On the 67 that all three have, the median errors are 25% in r²SCAN+rVV10, 26% in PBEsol and 19% in RPBE.", "Against 26 measured adsorption energies of metal atoms, nearly all on metals, r²SCAN+rVV10's median error is 26% (0.53 eV; always guessing the measured median gives 15%), and it binds too strongly in 21. That misses our mark of 10%.", "A harder search from other starts, begun on another potential, was made for 24 random cases of this sort. It changed none of 31 barriers by over 0.03 eV, and 2 more had a value in only one of the searches. Rearranged structures are only met by chance, and it met one over 0.1 eV below the usual search's lowest in 1 of those cases. In one its lowest site was 1.6 eV (20%) higher.", "In 15 random cases on flat metals, two more layers with a finer k-mesh and more vacuum changed barriers by a mean of 0.01 eV (2% of their mean size) and at most 0.03 eV, and adsorption energies by a mean of 0.04 eV (1% or less of their mean size) and at most 0.14 eV. In 1 case the larger cell gave no barrier. In one more the two cells' lowest sites were unlike structures, 2.8 eV apart.", "In 11 random cases on flat metals, a wider cell changed barriers by a mean of 0.01 eV (3% of their mean size) and at most 0.07 eV, and adsorption energies by a mean of 0.04 eV (1% of their mean size) and at most 0.11 eV. In one more the two cells' lowest sites were unlike structures, 1.1 eV apart."], "meanings": "An adsorption energy is from the clean slab and the free atom, and is negative where the atom binds. A barrier for hopping is the highest saddle on the lowest route that was found from the adatom's lowest site to a copy of it, less that site's energy. A structure counts as rearranged, and not as a site, if an atom of the slab has left its place, or if the adatom lies over 2 Å below where it would touch the slab from above (by covalent radii).", "doubts": ["Some of these results are doubtful; see the notes after them."], "energies_eV": {"barrier for hopping, in the easiest direction": {"r²SCAN+rVV10": 0.313, "PBEsol": 0.288, "RPBE": 0.269}, "adsorption energy": {"r²SCAN+rVV10": -4.925, "PBEsol": -4.861, "RPBE": -4.09}}, "agreement_between_methods": ["The barrier for hopping spans 0.044 eV among these 3 methods, or 15% of their mean size.", "The adsorption energy spans 0.835 eV among these 3 methods, or 18% of their mean size.", "They agree on the sign of each energy that more than one of them gives."], "rates_per_second": {"about": "At 25, 100, 250 and 400 °C, for crossing one copy of that saddle from the site that its barrier counts from, by transition-state theory with no tunnelling or recrossing. Every method takes r²SCAN+rVV10's prefactors, which treat the adatom alone, on a held slab, as a quantum harmonic oscillator. The prefactors haven't been checked against measurements, and an error of 0.1 eV in a barrier changes a rate 49-fold at 25 °C and 5.6-fold at 400 °C.", "hopping, in the easiest direction": {"prefactor": "5.1e12, 5.1e12, 5.1e12, 5.0e12 (from vibrations of 6.1, 6.1 and 10.0 THz at the site, and 7.7 and 9.7 THz across the saddle)", "r²SCAN+rVV10": "2.6e7, 3.0e8, 4.9e9, 2.3e10", "PBEsol": "7.0e7, 6.6e8, 8.5e9, 3.5e10", "RPBE": "1.5e8, 1.2e9, 1.3e10, 4.9e10", "fastest_over_slowest": "5.5, 3.9, 2.7, 2.1"}}, "routes_in_r²SCAN+rVV10": {"barrier for hopping, in the easiest direction": "Routes of this height span the whole plane. On the corrected potential one of them has 2 moves, of 1.6 and 1.6 Å, and advances by (1.4, -2.4) Å."}, "sites_and_saddles_in_r²SCAN+rVV10": {"lowest site": {"place": "an hcp hollow (above an atom of the second layer)", "nearest_neighbours_A": "3 Ir at 2.43", "height_over_the_clean_slab's_outermost_atom_A": 1.77, "most_displaced_atom_of_the_slab": "Ir, by 0.13 Å", "adatom's_Bader_charge_e": 1.5, "adatom's_Hirshfeld_moment_muB": 0.0, "change_in_the_work_function_eV": -0.49, "atoms_around_the_adatom_A": "Al 0.00 0.00 0.00; Ir -1.48 0.85 -1.73; Ir 0.00 -1.71 -1.73; Ir 1.48 0.85 -1.73; Ir -2.78 -1.60 -1.77; Ir 0.00 3.20 -1.77; Ir 2.78 -1.60 -1.77; Ir 0.00 0.00 -3.90"}, "saddle of the hop": {"energy_over_the_lowest_site_eV": 0.313, "place": "a bridge", "nearest_neighbours_A": "2 Ir at 2.37", "height_over_the_clean_slab's_outermost_atom_A": 1.87, "most_displaced_atom_of_the_slab": "Ir, by 0.13 Å", "adatom's_Bader_charge_e": 1.37, "adatom's_Hirshfeld_moment_muB": 0.0, "change_in_the_work_function_eV": -0.5, "adatom's_rough_share_of_the_motion_along_the_path": 0.97, "atoms_around_the_adatom_A": "Al 0.00 0.00 0.00; Ir 1.50 -0.10 -1.84; Ir -1.50 -0.10 -1.84; Ir 0.00 2.27 -1.83; Ir 0.00 -2.52 -1.84; Ir 2.77 2.29 -1.87; Ir -2.77 2.29 -1.87; Ir 0.00 -0.91 -4.01; Ir 2.77 -2.51 -1.88; Ir -2.77 -2.51 -1.88"}, "other site 1": {"energy_over_the_lowest_site_eV": 0.175, "place": "an fcc hollow (above no atom of the second layer)", "nearest_neighbours_A": "3 Ir at 2.44", "height_over_the_clean_slab's_outermost_atom_A": 1.85, "most_displaced_atom_of_the_slab": "Ir, by 0.08 Å", "adatom's_Bader_charge_e": 1.46, "adatom's_Hirshfeld_moment_muB": 0.0, "change_in_the_work_function_eV": -0.49, "atoms_around_the_adatom_A": "Al 0.00 0.00 0.00; Ir 0.00 1.65 -1.80; Ir -1.43 -0.83 -1.80; Ir 1.43 -0.83 -1.80; Ir -2.78 1.60 -1.84; Ir 2.78 1.60 -1.84; Ir 0.00 -3.21 -1.84"}}, "clean_surface": {"work_function_eV": {"r²SCAN+rVV10": 5.58, "PBEsol": 5.57, "RPBE": 5.31}, "top_layer's_d_band_centre_from_the_Fermi_level_eV": {"r²SCAN+rVV10": {"Ir": -2.21}}}, "free_atom": {"moment_muB": {"r²SCAN+rVV10": 1.0, "PBEsol": 1.0, "RPBE": 1.0}}, "notes_on_the_results": {"doubts": ["For the lowest site and clean slab, the program warned in r²SCAN+rVV10 that it couldn't rule out a lower magnetic state."]}, "run_times": ["r²SCAN+rVV10 relaxation of a bulk metal in the DFT code (1 atoms): 12 s on 8 vCPUs (AMD EPYC).", "r²SCAN+rVV10 relaxation of a clean slab (64 atoms): 1,209 s on 16 vCPUs (AMD EPYC).", "search for sites and paths on the learned potential PET-MAD-S v1.6.0 (65 atoms): 103 s on 8 vCPUs (Intel Xeon).", "r²SCAN+rVV10 single points that steer the search in the DFT code (65 atoms): 18 s on one H100.", "search for sites and paths on the learned potential PET-MAD-S v1.6.0, corrected to the DFT points so far, 2 runs (65 atoms): 107 to 125 s each on 8 vCPUs (Intel Xeon).", "r²SCAN+rVV10 points that settle a minimum, and its search for lower states, in the DFT code, 2 runs (65 atoms): 86 to 151 s each on one H100.", "r²SCAN+rVV10 points that settle a saddle, and its search for lower states, in the DFT code (65 atoms): 95 s on one H100.", "r²SCAN+rVV10 single point of a clean slab, with the search for lower states, in the DFT code (64 atoms): 2,660 s on 16 vCPUs (AMD EPYC).", "r²SCAN+rVV10 states of a free atom in the DFT code (1 atoms): 332 s on 8 vCPUs (AMD EPYC).", "r²SCAN+rVV10 single points for the adatom's vibrations in the DFT code, 2 runs (65 atoms): 26 to 35 s each on one H100.", "PBEsol relaxation of a bulk metal in the DFT code (1 atoms): 8 s on 8 vCPUs (AMD EPYC).", "PBEsol relaxation of a clean slab, 2 runs (64 atoms): 33 to 259 s each on 16 vCPUs (AMD EPYC, Intel Xeon).", "PBEsol single point of a clean slab, with the search for lower states, in the DFT code (64 atoms): 308 s on 16 vCPUs (AMD EPYC).", "PBEsol states of a free atom in the DFT code (1 atoms): 65 s on 8 vCPUs (AMD EPYC).", "PBEsol points that settle a minimum, and its search for lower states, in the DFT code, 2 runs (65 atoms): 23 to 24 s each on one H100.", "PBEsol points that settle a saddle, and its search for lower states, in the DFT code (65 atoms): 31 s on one H100.", "RPBE relaxation of a bulk metal in the DFT code (1 atoms): 9 s on 8 vCPUs (AMD EPYC).", "RPBE relaxation of a clean slab, 2 runs (64 atoms): 30 to 419 s each on 16 vCPUs (AMD EPYC).", "RPBE single point of a clean slab, with the search for lower states, in the DFT code (64 atoms): 255 s on 16 vCPUs (AMD EPYC).", "RPBE states of a free atom in the DFT code (1 atoms): 41 s on 8 vCPUs (AMD EPYC).", "RPBE points that settle a minimum, and its search for lower states, in the DFT code, 2 runs (65 atoms): 25 to 31 s each on one H100.", "RPBE points that settle a saddle, and its search for lower states, in the DFT code (65 atoms): 44 s on one H100."]}